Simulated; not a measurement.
{"formula": "InGaSb2", "space_group": "I-42d", "property": "surface energy and band edges", "of": {"face": "(0 0 1)", "terminations": ["InGa, with 2 Sb at 1.57 Å beneath it as cut", "2 Sb, with InGa at 1.57 Å beneath it as cut"]}, "method": {"name": "r²SCAN+rVV10 on a slab", "program": "dft"}, "notes": ["The cut breaks 5.0 Ga–Sb (2.65 Å) and 5.0 In–Sb (2.82 Å) bonds per nm², for the two new faces together.", "The slab's two sides differ, so its energy and stress are their means, and any pair of numbers is in the order of the terminations.", "The slab is bare and stoichiometric. A learned potential (PET-OMat) chose its cut.", "The values leave out spin–orbit coupling.", "The remaining notes are on the crystal's structure and ground state.", "The ground state's two gaps alone don't show whether spin–orbit coupling has inverted the bands.", "With spin–orbit coupling a gap in r²SCAN+rVV10 is usually too narrow, unless the bands are inverted, so it needn't be nearer the real one than the gap without."], "caution": "Some of these results are doubtful; see the notes after them.", "structure": {"cell": {"a": 6.322, "c": 12.56}, "sites": [["In", "4a", 0, 0, 0], ["Ga", "4b", 0, 0, 0.5], ["Sb", "8d", 0.2729, 0.25, 0.125]], "relaxed_in": "r²SCAN+rVV10", "starting_structure": "a calculated one from the Alexandria database", "slab": {"atoms": 48, "thickness_A": 18.8, "surface_cell": {"a": 8.94, "b": 8.94, "gamma": 90.0}}}, "values": {"mean_surface_energy_J_per_m2": null, "ionisation_energy_eV": null, "electron_affinity_eV": null}, "ground_state": {"method": "r²SCAN+rVV10", "program": "dft", "energy_above_hull_meV_per_atom": 5, "magnetic_order": "none"}, "notes_on_the_results": {"notes": ["As cut, the slab seems to have an electric field inside, from a polar cut or from charge that passes between its sides, and it wasn't relaxed. Another termination of this face needn't have one. Such a field tilts a slab's levels, and makes its energy depend on its thickness. So its figures are unreliable, and none is given as a value.", "The remaining notes are on the crystal's structure and ground state.", "In r²SCAN+rVV10, a gap as narrow as this crystal's is often half the real one, or less."], "on_the_method": {"known_error": "None applies, since it gives no value."}}, "run_times": {"this_property": ["The learned potential PET-OMat, first guess at the structure, which DFT may not use (8 atoms): 7 s on 4 vCPUs (Intel Xeon).", "The learned potential PET-OMat, screening and relaxations of candidate slabs, 3 runs (at most 128 atoms): from 64 s (1 face) to 4.8 min (13 faces) on 16 vCPUs, summing to 7.2 min.", "r²SCAN+rVV10 relaxation in a fixed cell, 8 runs (cell with vacuum): from 27 s (32 atoms, 8 k-points, 4 steps) to 2.5 min (64 atoms, 8 k-points, 7 steps) on 16 vCPUs (AMD EPYC), summing to 11 min.", "r²SCAN+rVV10 single point, 17 runs: from 14 s (24 atoms, 9 k-points, cell with vacuum) to 2.1 min (48 atoms, 49 k-points, cell with vacuum) on 16 vCPUs (AMD EPYC), summing to 13 min.", "r²SCAN+rVV10 single point, 2 runs: 11 s (8 atoms, 128 k-points) and 42 s (16 atoms, 60 k-points) on 4 vCPUs (AMD EPYC).", "r²SCAN+rVV10 single point with band energies, 4 runs (cell with vacuum): from 89 s (40 atoms, 16 k-points, bands at 20 k-points) to 2.9 min (64 atoms, 10 k-points, bands at 14 k-points) on 16 vCPUs (AMD EPYC), summing to 8.8 min.", "r²SCAN+rVV10 single point with band energies (8 atoms, 75 k-points, bands at 1 k-point): 9 s on 4 vCPUs (AMD EPYC).", "HSE06 single point with band energies, 2 runs (8 atoms, 75 k-points): 27 s (bands at 1 k-point) and 82 s (bands at 3 k-points) on 16 vCPUs (AMD EPYC).", "HSE06 single point, 2 runs (cell with vacuum): 10 min (24 atoms, 9 k-points) and 28 min (32 atoms, 6 k-points) on 16 vCPUs (AMD EPYC).", "HSE06 single point, 2 runs (48 atoms, 6 k-points, cell with vacuum): 2.5 to 2.7 h each on 32 vCPUs (AMD EPYC).", "Together these used 188 vCPU-hours.", "These runs were for 5 cuts of its faces together."]}}